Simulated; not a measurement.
{"formula": "RbPCl6", "space_group": "C2/c", "property": "relaxed structure and formation energy", "method": {"name": "r²SCAN+rVV10", "program": "dft"}, "notes": ["A learned potential took the relaxation's first steps, and DFT finished it. No distortion of lower symmetry was looked for, except any that an order of spins or orbitals brings, so the crystal may be unstable against one.", "The hull is built from a list of measured and predicted phases of these elements, in the same method. Most of those were relaxed by a learned potential and then loosely by DFT, which in a few left the potential's cell as it was.", "A label such as Cl1 counts that element's sites, in the structure's order.", "The formation energy is relative to bcc Rb, black P (measured enthalpies usually start from red P or else from white P, which lies higher) and Cl₂ molecules.", "Our list of phases has no other structure of this formula, so none was compared.", "The gap of a halide in r²SCAN+rVV10 is typically 25 to 35% too narrow, by our tests."], "structure": {"cell": {"a": 11.453, "b": 6.076, "c": 11.592, "beta": 102.28}, "sites": [["Rb", "4e", 0, 0.1158, 0.25], ["P", "4c", 0.25, 0.25, 0], ["Cl", "8f", 0.0831, 0.3748, 0.8955], ["Cl", "8f", 0.1583, 0.0393, 0.54], ["Cl", "8f", 0.2136, 0.4129, 0.1545]], "relaxed_in": "r²SCAN+rVV10", "before_relaxation": {"source": "a guess, made by putting other elements into another crystal's structure, and relaxing or resizing it with learned potentials", "space_group": "C2/c", "cell": {"a": 11.593, "b": 6.263, "c": 11.754, "beta": 102.49}, "sites": [["Rb", "4e", 0, 0.112, 0.25], ["P", "4c", 0.25, 0.25, 0], ["Cl", "8f", 0.0847, 0.3724, 0.8973], ["Cl", "8f", 0.1596, 0.0339, 0.5376], ["Cl", "8f", 0.2142, 0.4046, 0.154]]}}, "values": {"formation_energy_eV_per_atom": -1.2, "energy_above_hull_meV_per_atom": 0, "cohesive_energy_eV_per_atom": 2.73, "band_gap_eV": 2.34, "gap_is_direct": true, "least_direct_gap_eV": 2.34, "density_g_per_cm3": 2.77, "volume_Å3_per_atom": 24.63, "magnetic_order": "none", "dimensions_of_bonding": 3, "is_polar": false, "nearest_neighbours_Å": {"P–Cl": 2.15, "Rb–Cl": 3.41}, "neighbours": {"Rb": "12 Cl at 3.41 to 3.56 Å [RbCl₁₂ anticuboctahedron]", "P": "6 Cl (2 at 2.15, 2 at 2.16 and 2 at 2.17 Å)", "Cl1": "1 P at 2.17 Å and 2 Rb at 3.46 and 3.56 Å", "Cl2": "1 P at 2.15 Å and 2 Rb at 3.46 and 3.49 Å", "Cl3": "1 P at 2.16 Å and 2 Rb at 3.41 and 3.46 Å"}, "lowest_mixture_of_other_formulas": [{"formula": "PCl5", "space_group": "C2/m", "share_of_atoms": 0.75, "formation_energy_eV_per_atom": -0.825, "structure_is_from": "the Materials Project"}, {"formula": "RbCl", "space_group": "Pm-3m", "share_of_atoms": 0.25, "formation_energy_eV_per_atom": -2.282, "structure_is_from": "the Materials Project"}], "energy_above_that_mixture_meV_per_atom": -11}, "notes_on_the_results": {"notes": ["The PCl₅ in the mixture lies 8 meV per atom below a measured form, which is in space group P4/n (COD 1538496).", "The RbCl in the mixture lies 5 meV per atom below its usual form, which is in space group Fm-3m (COD 9009736).", "The relaxed crystal is itself among the listed phases, one built by analogy with a form of RbSbCl₆.", "No moments survive from a start with parallel spins.", "The band gap is direct, at Γ."], "on_the_method": {"known_error": "On compounds with a large volume per atom in our tests, it missed measured formation enthalpies by 0.06 eV per atom and volumes by 1.7% on average. Its competing phases and elements may have used any of our builds. Put on one zero, their energies agreed within 0.13 meV per atom in nine of ten, but about one magnetic run in fifty ended in another state."}}, "run_times": {"relaxation_and_ground_state": ["The learned potential PET-MAD, first guess at the structure, which DFT may not use (16 atoms): 10 s on 4 vCPUs (Intel Xeon).", "r²SCAN+rVV10 single point (16 atoms, 24 k-points, spin-polarised): 27 s on 4 vCPUs (Intel Xeon).", "r²SCAN+rVV10 single point (16 atoms, 108 k-points): 11 s on 16 vCPUs (Intel Xeon).", "r²SCAN+rVV10 relaxation (16 atoms, 24 k-points, 5 steps): 17 s on 16 vCPUs (Intel Xeon).", "r²SCAN+rVV10 single point with band energies (16 atoms, 24 k-points, bands at 78 k-points): 20 s on 16 vCPUs (Intel Xeon).", "r²SCAN+rVV10 single point with band energies (16 atoms, 24 k-points, bands at 5 k-points): 24 s on 4 vCPUs (Intel Xeon).", "Together these used 17 vCPU-minutes."]}}